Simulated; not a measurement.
{"formula": "Y2Si2O7", "space_group": "P2_1/c", "property": "thermal expansion", "method": {"name": "the quasi-harmonic approximation to first order (Grüneisen's relation), by finite displacements in r²SCAN", "program": "The DFT code for the forces and stresses, with our own scripts for the phonons and their sums", "known_error": "In our test of r²SCAN on 31 insulators without moments, mostly simple and all bonded in three dimensions, the mean coefficient near 300 K was typically 9% from the measured one, and nine in ten were within 20%, while the seven whose axes were compared, all uniaxial, were typically 1 × 10⁻⁶/K off along an axis and 4 at worst, which a crystal that expands more may exceed."}, "notes": ["The phonons are frozen waves at 4 special wavevectors, in supercells of up to 44 atoms, with the crystal pulled and pushed by up to 0.8%.", "The modes and the stiffness are kept as at 0 K, so above 300 K a real crystal's coefficient usually rises further than these do.", "The full quasi-harmonic approximation, which lets the crystal soften as it swells and here, as a simplification, takes each frequency as a straight line in the strain, tends to overshoot in insulators.", "The listed modes are at the volume of 0 K, and their Grüneisen parameters are for pressure from all sides. A single mode's is less sure than a group's, above all at a low frequency.", "Left out are defects, melting and other changes of phase, and any anharmonicity beyond the modes' shift with strain.", "A mean coefficient is over the directions, and at one temperature unless a range is named. The bulk moduli are Reuss's bound. Those at 0 and 300 K are the static lattice's at those temperatures' volumes, so they have only the softening that comes from swelling. The modes are grouped by frequency, and their Grüneisen parameters are weighted by heat capacity. Those, the thermal pressures and any compliances are at the volume of 0 K with zero-point motion, and the mean coefficient is the thermal pressure over three times the modulus there.", "Wavevectors q are in the reciprocal axes of the conventional cell.", "The remaining notes are on the crystal's structure and ground state.", "The gap in r²SCAN is typically 20 to 30% too narrow, by our tests."], "caution": "Some of these results are doubtful; see the notes after them.", "structure": {"cell": {"a": 4.701, "b": 10.852, "c": 5.595, "beta": 96.09}, "sites": [["Y", "4e", 0.388, 0.1507, 0.5927], ["Si", "4e", 0.1405, 0.6118, 0.3566], ["O", "2a", 0, 0, 0], ["O", "4e", 0.1178, 0.2019, 0.2512], ["O", "4e", 0.2946, 0.5513, 0.135], ["O", "4e", 0.3771, 0.6823, 0.5399]], "relaxed_in": "r²SCAN", "starting_structure": "a calculated one from the Materials Project"}, "values": {"mean_linear_expansion_at_300_K_1e-6_per_K": 1.6, "expansion_by_axis_at_300_K_1e-6_per_K": {"a": -1.2, "b": 3.6, "c": 2.5}, "principal_expansions_at_300_K_1e-6_per_K": [-1.2, 2.5, 3.6], "mean_linear_expansion_by_temperature_1e-6_per_K": {"100 K": -0.6, "200 K": 0.7, "300 K": 1.6, "400 K": 2.2, "500 K": 2.6, "700 K": 3.0, "1000 K": 3.3, "1300 K": 3.4}, "mean_linear_expansion_from_300_to_1000_K_1e-6_per_K": 2.8, "fully_quasi_harmonic_expansion_at_300_K_1e-6_per_K": 1.6, "mean_gruneisen_parameter_at_300_K": 0.31, "mean_frequency_by_third_of_the_modes_cm-1": {"lowest": 163, "middle": 379, "highest": 805}, "gruneisen_parameter_by_third_of_the_modes": {"lowest": -0.4, "middle": 1.0, "highest": 0.8}, "part_of_mean_expansion_by_third_of_the_modes_1e-6_per_K": {"lowest": -1.1, "middle": 2.0, "highest": 0.7}, "thermal_pressure_at_300_K_MPa_per_K": 0.67, "zero_point_swelling_percent_of_volume": 0.56, "volume_at_300_K_Å3_per_atom": 12.97, "density_at_300_K_g_per_cm3": 4.03, "static_bulk_modulus_GPa": 142, "bulk_modulus_at_0_K_GPa": 140, "bulk_modulus_at_300_K_GPa": 139, "heat_capacity_at_constant_pressure_at_300_K_J_per_K_mol_atoms": 17.1, "specific_heat_at_300_K_J_per_g_K": 0.545, "calculated_wavevectors": [{"at": "q = (0, 1/2, 0)", "percent_of_zone": 25.0, "modes_as_cm-1_and_gruneisen_parameter": [[46, -2.6], [46, -2.6], [74, 0.9], [74, 0.9], [110, -0.8], [110, -0.8], [112, 0.1], [112, 0.1], [133, -0.1], [133, -0.1], [162, -1.1], [162, -1.1], [187, 0.29], [187, 0.29], [200, -0.04], [200, -0.04], [211, -0.48], [211, -0.48], [220, 0.46], [220, 0.46], [234, -0.36], [234, -0.36], [266, 1.14], [266, 1.14], [290, 1.01], [290, 1.01], [316, 2.06], [316, 2.06], [343, 1.16], [343, 1.16], [351, 1.45], [351, 1.45], [388, 0.34], [388, 0.34], [409, 1.64], [409, 1.64], [414, 0.93], [414, 0.93], [465, 0.24], [465, 0.24], [472, 0.19], [472, 0.19], [490, 0.54], [490, 0.54], [510, 0.47], [510, 0.47], [556, 1.14], [556, 1.14], [582, 0.98], [582, 0.98], [657, 0.41], [657, 0.41], [837, 0.98], [837, 0.98], [900, 0.85], [900, 0.85], [906, 1.18], [906, 1.18], [930, 1.15], [930, 1.15], [939, 0.97], [939, 0.97], [951, 0.91], [951, 0.91], [1125, 0.59], [1125, 0.59]]}, {"at": "q = (0, 1/2, 1/2)", "percent_of_zone": 25.0, "modes_as_cm-1_and_gruneisen_parameter": [[85, -4.6], [85, -4.6], [99, 0.3], [99, 0.3], [131, -0.9], [131, -0.9], [140, 1.2], [140, 1.2], [152, 0.6], [152, 0.6], [162, 0.2], [162, 0.2], [190, -1.59], [190, -1.59], [209, 0.89], [209, 0.89], [218, 0.09], [218, 0.09], [236, 0.72], [236, 0.72], [243, 0.84], [243, 0.84], [251, 1.12], [251, 1.12], [286, 1.06], [286, 1.06], [320, 0.86], [320, 0.86], [348, 1.07], [348, 1.07], [349, 1.79], [349, 1.79], [388, 1.34], [388, 1.34], [398, 0.28], [398, 0.28], [441, 1.18], [441, 1.18], [452, 0.98], [452, 0.98], [468, 0.18], [468, 0.18], [468, 0.09], [468, 0.09], [507, 0.6], [507, 0.6], [525, 0.95], [525, 0.95], [568, 0.82], [568, 0.82], [666, 0.53], [666, 0.53], [852, 1.06], [852, 1.06], [871, 0.98], [871, 0.98], [902, 1.04], [902, 1.04], [928, 0.9], [928, 0.9], [953, 1.08], [953, 1.08], [983, 1.01], [983, 1.01], [1107, 0.58], [1107, 0.58]]}, {"at": "q = (1/2, 1/2, 0)", "percent_of_zone": 25.0, "modes_as_cm-1_and_gruneisen_parameter": [[80, -5.2], [80, -5.2], [110, -1.1], [110, -1.1], [114, -2.2], [114, -2.2], [142, -1.3], [142, -1.3], [155, -0.1], [155, -0.1], [157, 0.6], [157, 0.6], [200, 0.73], [200, 0.73], [210, 0.99], [210, 0.99], [215, 0.81], [215, 0.81], [225, 0.8], [225, 0.8], [250, 0.38], [250, 0.38], [270, 0.73], [270, 0.73], [280, 1.47], [280, 1.47], [309, 0.02], [309, 0.02], [313, 1.96], [313, 1.96], [369, 1.16], [369, 1.16], [370, 0.86], [370, 0.86], [412, 1.09], [412, 1.09], [414, 1.35], [414, 1.35], [445, 0.98], [445, 0.98], [473, 0.72], [473, 0.72], [502, 0.31], [502, 0.31], [512, 0.46], [512, 0.46], [526, 0.47], [526, 0.47], [549, 0.86], [549, 0.86], [659, 0.43], [659, 0.43], [854, 1.09], [854, 1.09], [869, 0.89], [869, 0.89], [902, 1.0], [902, 1.0], [915, 1.13], [915, 1.13], [930, 0.99], [930, 0.99], [1021, 0.93], [1021, 0.93], [1096, 0.58], [1096, 0.58]]}, {"at": "q = (1/2, 1/2, 1/2)", "percent_of_zone": 25.0, "modes_as_cm-1_and_gruneisen_parameter": [[79, -4.1], [79, -4.1], [97, -1.4], [97, -1.4], [120, -0.8], [120, -0.8], [134, -0.5], [134, -0.5], [139, 0.0], [139, 0.0], [156, 0.6], [156, 0.6], [178, -1.14], [178, -1.14], [179, 0.29], [179, 0.29], [220, -0.36], [220, -0.36], [220, 0.5], [220, 0.5], [241, 0.39], [241, 0.39], [267, 1.11], [267, 1.11], [275, 1.45], [275, 1.45], [309, 0.16], [309, 0.16], [339, 2.02], [339, 2.02], [340, 2.11], [340, 2.11], [373, 0.31], [373, 0.31], [402, 1.67], [402, 1.67], [426, 0.87], [426, 0.87], [431, 1.37], [431, 1.37], [469, 0.29], [469, 0.29], [516, 0.26], [516, 0.26], [521, 0.85], [521, 0.85], [533, 0.62], [533, 0.62], [551, 0.66], [551, 0.66], [662, 0.42], [662, 0.42], [836, 0.99], [836, 0.99], [890, 1.06], [890, 1.06], [904, 1.09], [904, 1.09], [923, 0.81], [923, 0.81], [946, 1.11], [946, 1.11], [970, 1.0], [970, 1.0], [1094, 0.57], [1094, 0.57]]}]}, "measured": ["Measured: bulk modulus 112 GPa (γ, ceramic).", "Measured: density 4.04 g/cm³ (γ, theoretical (X-ray) density).", "Measured: density 4.04 g/cm³ (γ, theoretical density).", "Measured: linear thermal expansion coefficient 4 10⁻⁶/K (γ, approximate).", "Measured: linear thermal expansion coefficient 3.9 10⁻⁶/K (γ, ceramic, 300 to 1527 K).", "Measured on Y2Si2O7 (C2/m): volume 12.91 Å³/atom (100 K, diffraction).", "Measured on Y2Si2O7 (C2/m): volume 12.92 Å³/atom (280 K, diffraction)."], "ground_state": {"method": "r²SCAN", "program": "dft", "energy_above_hull_meV_per_atom": 0, "magnetic_order": "none"}, "notes_on_the_results": {"notes": ["As a check, a set that samples the zone more coarsely (2 special wavevectors, in supercells of up to 44 atoms) gives a mean coefficient of 1.6 × 10⁻⁶/K and a mean Grüneisen parameter of 0.30, both at 300 K. In one direction the two sets' coefficients differ by up to 0.5 × 10⁻⁶/K. Both sets were chosen from the lattice alone, since none of the learned potentials could guide the choice.", "In the coarser set of wavevectors, the Grüneisen parameters of the groups of modes differ by up to 0.01, and their mean frequencies by up to 1%.", "Modes with a negative Grüneisen parameter, which stiffen as the crystal swells, take 1.7 × 10⁻⁶/K from the mean coefficient, which is 52% of what the rest adds. In the coarser set that share is 53%. They lie at 106 cm⁻¹ on average, with 47% of their kinetic energy on O.", "In so low a symmetry the expansion's principal directions needn't be the cell's axes. That of the lowest coefficient lies at 3° to a, 90° to b and 87° to c, and that of the highest at 90° to a, 0° to b and 90° to c. At the rate that holds at 300 K, β changes by 0.00° for each 1000 K.", "In DFT the crystal has no imaginary mode at the wavevectors that were calculated for these numbers, at the volume that it has at rest. But in the learned potentials PET-OMAD, PET-MAD and PET-OMat, which relax the structure in place of DFT, the crystal has imaginary modes of 61i, 45i and 52i cm⁻¹ at rest or under a slight strain. None of the distortions that DFT tried, which a separate search in learned potentials chose and which were frozen in with nothing relaxed, lowers its energy by as much as 0.3 meV per atom. If it has a very soft mode after all, so few wavevectors miss what that adds.", "A separate calculation of its harmonic spectrum, by frozen waves, found no imaginary mode at its own wavevectors."]}, "run_times": {"this_property": ["The learned potential PET-OMAD, relaxation, and quasi-harmonic phonons in supercells (22-atom unit cell): 2.3 min on 16 vCPUs (Intel Xeon).", "The learned potential PET-MAD, relaxation, and quasi-harmonic phonons in supercells (22-atom unit cell): 3.3 min on 16 vCPUs (Intel Xeon).", "The learned potential PET-OMat, relaxation, and quasi-harmonic phonons in supercells (22-atom unit cell): 2.5 min on 16 vCPUs (AMD EPYC).", "The learned potential PET-MAD, search for soft phonons and shears in small supercells, with nothing relaxed (22-atom unit cell, 8 irreducible q-points): 68 s on 4 vCPUs (Intel Xeon).", "The learned potential PET-OMat, search for soft phonons and shears in small supercells, with nothing relaxed (22-atom unit cell, 8 irreducible q-points): 45 s on 4 vCPUs (Intel Xeon).", "r²SCAN single point, 565 runs: from 6 s (22 atoms, 144 k-points) to 53 s (44 atoms, 24 k-points) on 16 vCPUs, summing to 3.3 h.", "r²SCAN single point, 62 runs (22 atoms, 80 k-points): 10 to 35 s each on 4 vCPUs, summing to 18 min.", "Together these used 56 vCPU-hours."]}}